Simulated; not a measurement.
{"formula": "RbCu3Se2", "space_group": "P-3m1", "property": "band gap", "method": {"name": "HSE06, without phonons or spin–orbit coupling, but for the values that name the coupling", "program": "dft", "known_error": "In our tests on 80 compounds of Cu or Ag, HSE06 missed the measured gap by 0.35 eV on average, and was usually too narrow."}, "caution": "The crystal's structure or ground state is in some doubt; see the notes after the results.", "structure": {"cell": {"a": 5.224, "c": 6.627}, "sites": [["Rb", "1a", 0, 0, 0], ["Cu", "3f", 0.5, 0, 0.5], ["Se", "2d", "1/3", "2/3", 0.2403]], "relaxed_in": "r²SCAN+rVV10", "starting_structure": "a calculated one, made by putting other elements into a structure from the Materials Project or the Crystallography Open Database and relaxing it with the learned potential PET-OMat"}, "values": {"band_gap_eV": 2.29, "gap_type": "indirect", "valence_top_at": "A", "conduction_bottom_at": "Γ", "least_direct_gap_eV": 2.56, "least_direct_gap_at": "A", "band_gap_with_spin_orbit_eV": 2.24}, "ground_state": {"method": "r²SCAN+rVV10", "program": "dft", "energy_above_hull_meV_per_atom": 76, "band_gap_eV": 1.37, "magnetic_order": "none"}, "notes_on_the_results": {"notes": ["The gap with spin–orbit coupling is HSE06's, less the 0.05 eV that the coupling takes from the gap in r²SCAN on this structure.", "The remaining notes are on the crystal's structure and ground state.", "Another structure of this formula, one built by analogy in space group C2/m, lies 46 meV per atom below the crystal."]}, "run_times": {"this_property": ["HSE06 single point with band energies (6 atoms, 100 k-points, bands at 3 k-points): 24 s on 16 vCPUs (Intel Xeon).", "r²SCAN single point, 2 runs (6 atoms): 7 s (72 k-points) and 8 s (288 k-points) on 4 vCPUs (Intel Xeon).", "r²SCAN single point with band energies, 2 runs (6 atoms, 72 k-points): 6 s (bands at 26 k-points) and 18 s (bands at 78 k-points) on 4 vCPUs (Intel Xeon).", "r²SCAN+SOC single point with band energies (6 atoms, 72 k-points, with a search for the band edges over many further k-points): 10 s on 16 vCPUs (Intel Xeon).", "Together these used 12 vCPU-minutes.", "Of these, the runs added for a study of the band edges with spin–orbit coupling (methods run: r²SCAN, r²SCAN+SOC) used 5.3 vCPU-minutes.", "A calculation may also rest on runs that weren't added for it."]}}